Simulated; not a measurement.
{"formula": "Sc2Ni6C", "space_group": "P4/mmm", "property": "plasma frequency and Fermi velocity", "method": {"name": "r²SCAN", "program": "The DFT code and BoltzTraP2 26.3.1", "known_error": "In our tests on 28 metals, its plasma frequencies missed the measured ones by 13% in the median and were mostly too high, most of all in the magnets Fe and FeSn, at 1.7 and 2.6 times the measured."}, "notes": ["BoltzTraP2 interpolated the bands from 3087 irreducible k-points. The sums over the Fermi surface are at 300 K, without spin–orbit coupling. The plasma frequency is Drude's, unscreened. All electrons are taken to have one mean free path λ, which isn't calculated. Correlations that make electrons heavier are left out."], "caution": "The crystal's structure or ground state is in some doubt; see the notes after the results.", "structure": {"cell": {"a": 3.82, "c": 7.262}, "sites": [["Sc", "2g", 0, 0, 0.2613], ["Ni", "2e", 0, 0.5, 0.5], ["Ni", "2f", 0, 0.5, 0], ["Ni", "2h", 0.5, 0.5, 0.2607], ["C", "1c", 0.5, 0.5, 0]], "relaxed_in": "r²SCAN", "starting_structure": "a calculated one, made by putting other elements into a structure from the Materials Project or the Crystallography Open Database and relaxing it with the learned potential PET-OMat"}, "values": {"plasma_frequency_eV": 2.76, "rms_fermi_velocity_1e5_m_per_s": 2.36, "resistivity_times_mean_free_path_1e-16_ohm_m2": 16.6, "lowest_plasma_frequency_eV": 2.1, "highest_plasma_frequency_eV": 3.04, "resistivity_times_mean_free_path_along_best_axis_1e-16_ohm_m2": 13.8, "resistivity_times_mean_free_path_along_worst_axis_1e-16_ohm_m2": 28.0}, "ground_state": {"method": "r²SCAN", "program": "dft", "energy_above_hull_meV_per_atom": 36, "magnetic_order": "none"}, "notes_on_the_results": {"notes": ["The plasma frequency is 3.04 eV in the ab plane and 2.10 along c, with a root mean square of 2.76. On their own k-mesh, these sums have 0.61 states per eV and atom at the Fermi level.", "The resistivity times λ is 13.8 × 10⁻¹⁶ Ω m² in the ab plane and 28.0 along c, with a harmonic mean of 16.6.", "The remaining notes are on the crystal's structure and ground state.", "Another structure of this formula, one from Alexandria in space group Fm-3m, lies 29 meV per atom below the crystal."]}, "run_times": {"this_property": ["r²SCAN single point with band energies, 2 runs (9 atoms, 400 k-points): 13 s (bands at 75 k-points) and 14 s (bands at 192 k-points) on 4 vCPUs.", "r²SCAN single point with band energies, 9 runs (9 atoms, 400 k-points): from 8 s (bands at 450 k-points) to 14 s (bands at 1,183 k-points) on 16 vCPUs (AMD EPYC), summing to 1.7 min.", "BoltzTraP2, band interpolation and Boltzmann transport, 5 runs (9 atoms, 5 bands): from 2 s (75 irreducible k-points) to 81 s (3,087 irreducible k-points) on 4 vCPUs (AMD EPYC), summing to 1.7 min.", "Together these used 35 vCPU-minutes."]}}